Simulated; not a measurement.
{"formula": "MgCoB4", "space_group": "Pbam", "property": "orbital make-up of the electronic states", "method": {"name": "r²SCAN, with Löwdin's projections of the states", "program": "our DFT code", "known_error": "In our tests on 61 crystals, our DFT code and VASP agreed within 0.05 eV on a centre and 1 point on a share nine times in ten, but another choice of orbitals often changes a share by 10 to 60% of itself, and typically moves a centre by 0.1 eV, or by 0.3 for an early metal's d and 0.7 for a metal's p."}, "notes": ["Our DFT code projects the states on free atoms' orbitals, made orthogonal by Löwdin's method, and our own script averages over energy, so counts and shares are approximate.", "A shell's centre is the mean energy of the middle 80% of its filled states, over all its element's atoms, and its marks are the means around their 10% and 90% points. Its count includes its share of the bonds, so a formally empty shell has one too.", "Energies are from the Fermi level, and states are counted down to −12 eV, or −17 for B 2p. A shell may have gaps between its marks, so its centre is a mean and needn't be a level. Weight in a distant band can pull a mark far out, and the centre too.", "Densities of states are of both spins, and are converged to about 5%, except beside narrow peaks and in dips. Those at the Fermi level are averaged over about 0.1 eV, so beside a steep edge they take in its tail.", "The rest of the states lies in shells that aren't named, such as most elements' outer s, or in no orbital, as between the atoms. Most metals' empty p shells aren't projected on, so their neighbours' counts and shares take in part of that weight."], "structure": {"cell": {"a": 5.784, "b": 11.13, "c": 3.13}, "sites": [["Mg", "4g", 0.128, 0.1505, 0], ["Co", "4g", 0.1388, 0.4101, 0], ["B", "4h", 0.0203, 0.6938, 0.5], ["B", "4h", 0.1133, 0.5486, 0.5], ["B", "4h", 0.136, 0.9703, 0.5], ["B", "4h", 0.2089, 0.8153, 0.5]], "relaxed_in": "r²SCAN", "starting_structure": "a calculated one from the Open Quantum Materials Database"}, "values": {"filled_shells": {"Co 3d": {"electrons_per_atom": 7.7, "centre_eV": -2.71, "lower_mark_eV": -5.6, "upper_mark_eV": -1.0}, "B 2p": {"electrons_per_atom": 2.8, "centre_eV": -5.1, "lower_mark_eV": -10.3, "upper_mark_eV": -1.7}}, "states_at_the_fermi_level_per_eV_per_atom": 0.12, "mean_states_per_eV_per_atom_in_ranges_from_the_fermi_level": {"−1.5 to 0 eV": 0.24, "−0.3 to 0 eV": 0.089, "0 to 0.3 eV": 0.29, "0 to 1.5 eV": 0.25}, "shares_at_the_fermi_level_percent": {"Co 3d": 51, "B 2p": 43, "the rest": 6}, "states_at_the_fermi_level_per_eV_per_atom_of_its_element": {"Co 3d": 0.37, "B 2p": 0.077}}, "ground_state": {"method": "r²SCAN", "program": "our DFT code", "energy_above_hull_meV_per_atom": 0, "magnetic_order": "none"}, "notes_on_the_results": {"notes": ["Within 1.5 eV of the Fermi level the density of states, per eV and atom and averaged over about 0.1 eV, is highest (0.51) at the lower end of that range. Within 1.5 eV of the Fermi level it is lowest (0.085) at −0.20 eV."]}, "run_times": {"this_property": ["Our DFT code, r²SCAN single point with density of states (24 atoms, 264 k-points, 1,512-point k-mesh for the density of states): 45 s on 16 vCPUs (AMD EPYC)."]}}